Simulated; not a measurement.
{"formula": "C6H6AgClO4", "space_group": "Cmcm", "property": "relaxed structure and formation energy", "method": {"name": "r²SCAN+rVV10", "program": "dft", "known_error": "On molecular and organic crystals with hydrogen in our tests, none with a Hubbard U, it put 14 formation energies 0.1 eV per atom below their measured enthalpies, and made volumes 5% too small, on average. Its competing phases and elements may have used any of our builds. Put on one zero, their energies agreed within 0.13 meV per atom in nine of ten, but about one magnetic run in fifty ended in another state."}, "notes": ["A learned potential took the relaxation's first steps, and DFT finished it. No distortion of lower symmetry was looked for, except any that an order of spins or orbitals brings, so the crystal may be unstable against one.", "The hull is built from a list of measured and predicted phases of these elements, in the same method. Most of those were relaxed by a learned potential and then loosely by DFT, which in a few left the potential's cell as it was.", "In our tests the cohesive energies of 22 transition metals missed by 0.4 eV per atom on average, and a compound carries its elements' errors in proportion.", "The formation energy leaves out zero-point energy, which matters with so much hydrogen.", "An organic compound can lie far above the hull and still keep, since its bonds change only over high barriers.", "The groups are judged by their atoms' distances, and leave out bonds to metals.", "A label such as H1 counts that element's sites, in the structure's order.", "The formation energy is relative to fcc Ag, H₂ molecules, graphite, O₂ molecules and Cl₂ molecules.", "Our list of phases has no other structure of this formula, so none was compared.", "r²SCAN+rVV10 puts Cu's and Ag's filled d levels too high, so such a compound's gap is typically 0.6 to 1.1 eV too narrow, and can close."], "structure": {"cell": {"a": 7.779, "b": 7.714, "c": 11.773}, "sites": [["Ag", "4c", 0, 0.0291, 0.25], ["H", "8e", 0.319, 0, 0], ["H", "16h", 0.1602, 0.2139, 0.6164], ["C", "8e", 0.1798, 0, 0], ["C", "16h", 0.0904, 0.1169, 0.5682], ["O", "8f", 0, 0.3329, 0.15], ["O", "8g", 0.1515, 0.5533, 0.25], ["Cl", "4c", 0, 0.4439, 0.25]], "relaxed_in": "r²SCAN+rVV10", "before_relaxation": {"source": "a measured one from the Crystallography Open Database", "space_group": "Cmcm", "cell": {"a": 7.973, "b": 7.857, "c": 11.777}, "sites": [["Ag", "4c", 0, 0.0397, 0.25], ["H", "8e", 0.312, 0, 0], ["H", "16h", 0.1561, 0.2104, 0.6169], ["C", "8e", 0.1758, 0, 0], ["C", "16h", 0.088, 0.1155, 0.568], ["O", "8f", 0, 0.338, 0.1507], ["O", "8g", 0.1472, 0.5525, 0.25], ["Cl", "4c", 0, 0.4465, 0.25]]}}, "values": {"formation_energy_eV_per_atom": -0.055, "energy_above_hull_meV_per_atom": 669, "cohesive_energy_eV_per_atom": 4.29, "band_gap_eV": 3.46, "gap_is_direct": false, "least_direct_gap_eV": 3.5, "density_g_per_cm3": 2.68, "volume_Å3_per_atom": 9.81, "magnetic_order": "none", "covalent_groups_of_non_metals_per_formula_unit": {"C6H6": 1, "ClO4": 1}, "dimensions_of_bonding": 3, "is_polar": false, "nearest_neighbours_Å": {"H–C": 1.08, "O–Cl": 1.45, "Ag–C": 2.52}, "neighbours": {"Ag": "4 C at 2.52 Å and 4 O (2 at 2.62 and 2 at 2.72 Å)", "H1 and H2": "1 C at 1.08 Å", "C1": "1 H at 1.08 Å and 2 C at 1.39 Å (C–C–C 120°)", "C2": "1 H at 1.08 Å, 2 C at 1.39 and 1.41 Å (C–C–C 120°) and 1 Ag at 2.52 Å", "O1 and O2": "1 Cl at 1.45 to 1.46 Å and 1 Ag at 2.62 to 2.72 Å (Cl–O–Ag 99 to 140°)", "Cl": "4 O (2 at 1.45 and 2 at 1.46 Å)"}, "lowest_mixture_of_other_formulas": [{"formula": "H2O", "space_group": "R-3", "share_of_atoms": 0.5, "formation_energy_eV_per_atom": -1.067, "structure_is_from": "the Materials Project"}, {"formula": "C", "share_of_atoms": 0.306}, {"formula": "AgCl", "space_group": "Fm-3m", "share_of_atoms": 0.111, "formation_energy_eV_per_atom": -0.673, "structure_is_from": "the Materials Project"}, {"formula": "CO2", "space_group": "Pa-3", "share_of_atoms": 0.083, "formation_energy_eV_per_atom": -1.384, "structure_is_from": "the Materials Project"}], "energy_above_that_mixture_meV_per_atom": 669}, "measured": ["Measured at 78 K: a = 7.973 Å, b = 7.857 Å and c = 11.777 Å (McMullan et al., Acta Crystallographica B, 1997; COD 2101899). The relaxed volume is 4.2% smaller. In the measured cell, the relaxed fractional coordinates put every atom within 0.09 Å of its measured place.", "Measured: volume 10.16 Å³/atom (18 K, diffraction).", "Measured: volume 10.44 Å³/atom (158 K, diffraction)."], "notes_on_the_results": {"notes": ["Through its 4 C and 4 O, Ag shares an edge with 1 Cl, and corners with 2 Cl. Through its 4 O, Cl shares an edge with 1 Ag, and corners with 2 Ag.", "The relaxed crystal is itself among the listed phases, and the Materials Project or the COD lists a sample in its space group.", "No moments survive from a start with parallel spins.", "The band gap is indirect, from the zone-boundary point k = (0.5, 0.5, 0) to Γ. The least direct gap lies at Γ. Here k is in the reciprocal axes of the conventional cell."]}, "run_times": {"relaxation_and_ground_state": ["The learned potential PET-MAD, first guess at the structure, which DFT may not use (36 atoms): 15 s on 4 vCPUs (Intel Xeon).", "r²SCAN+rVV10 single point (36 atoms, 32 k-points, spin-polarised): 10 s on 16 vCPUs (AMD EPYC).", "r²SCAN+rVV10 relaxation, 2 runs (36 atoms): 10 s (100 k-points, 2 steps) and 23 s (32 k-points, 10 steps) on 16 vCPUs (AMD EPYC).", "r²SCAN+rVV10 single point with band energies, 2 runs (36 atoms, 36 k-points): 10 s (bands at 39 k-points) and 10 s (bands at 9 k-points) on 16 vCPUs (AMD EPYC).", "Together these used 18 vCPU-minutes."]}}